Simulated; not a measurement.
{"step": "ZrBr4* + SiI3* → ZrBr3* + SiBrI3*", "face": "ZrSi₂(021)", "about": "Part of a network of reactions for the thermal atomic layer deposition of ZrSi2 on itself. The slab was cut from the crystal at rev-vdW-DF2's lattice (a = 3.698, b = 14.789, c = 3.674 Å), and is 8.9 Å thick, with its lowest 56% of atoms held and Si outermost. In rev-vdW-DF2 it had the lowest surface energy, by only 2.8%, of 36 endings of 9 low-index faces that aren't polar, each in its smallest cell, at chemical potentials midway between those of the film's equilibria with its two neighbouring solids. In rev-vdW-DF2's tests of this slab with Cl, CO and an adatom, a finer k-mesh than the energies' moved an energy of adsorption by up to 0.02 eV (1.3%), a wider cell (where the site was the same) by 0.03 eV (2.3%), and more held layers by 0.10 eV (7.1%), where the percentages are of those energies' mean size. By rev-vdW-DF2's static energies this ending would take up more Si even at the film's Si-poor limit, so a lone fragment here binds to a face that would probably be partly covered.", "method": "Plane-wave PAW DFT in our DFT code. rev-vdW-DF2 made the structures and vibrations, from starts that learned potentials proposed, and r²SCAN+rVV10, optB88-vdW and RPBE are single points on those structures. optB88-vdW is close kin to rev-vdW-DF2, so their agreement shows little, and RPBE has no dispersion, so it binds large fragments too weakly. A star marks what is adsorbed. Each fragment is alone in its cell on a clean face, where a film that grows is crowded and rough. Energies are electronic, with no zero-point energy unless they say so. The slab is Zr30Si60, with its lowest 50 atoms held, in a cell of 1.53 nm² by 27.5 Å, with a dipole correction. Its k-mesh is 2×2 shifted for structures and 2×2 shifted for energies, which are extrapolated from a Gaussian smearing of 0.2 eV. Each energy had a search for lower electronic states. rev-vdW-DF2's also tested for a magnet, and the other methods have spin only where it found one. Wavenumbers are with the slab held still, so by the reduced mass the stretch of a bond to one of its atoms is too low, by up to about half where that atom is much the lighter. Reactants and products are each at their lowest found, and apart, from runs that aren't among those timed here. For a metal complex that any cycle doses, a whole silane, H2, O2, O3 and N2O, that is only among the forms in which it lands from the gas. Atoms count as bonded within 1.22 times the sum of their covalent radii plus 0.1 Å, and hollows of different stacking aren't told apart.", "search": "The learned potential PET-MAD began 36 scans and 80 guesses with the bonds half made, and refined the lowest, which it also tried at 24 other places. Another learned potential climbed from 32 copies of the lowest tops. DFT tried 3 of the lowest paths, and a lower one may exist. Moves between sites and conformers are taken to be faster than the step. One calculator jumped between all these structures, which is the likely cause of any warning on its trajectory's energy.", "known_errors": ["Against 15 barriers of small molecules on Ru, Rh, Ir and NiAl, derived from measurements (three are those of functionals that match molecular beams, one of them RPBE), the mean absolute error was 0.41 eV (46% of the mean size) in rev-vdW-DF2, 0.50 (55%) in r²SCAN+rVV10, 0.35 (39%) in optB88-vdW and 0.16 (18%) in RPBE. On average rev-vdW-DF2 put the 7 from the gas 0.56 eV (77%) too low, the 5 splittings on the surface 0.29 eV (31%) too low and the 3 recombinations 0.28 eV (22%) too high. In rev-vdW-DF2, 29 differences between them of over 0.2 eV (0.87 on average) were 58% off, and 86% had the right sign. So rev-vdW-DF2 missed our pass mark (0.2 eV and 25%, with differences under 50% off and 85% right in sign). RPBE met it. Trends between faces are barely tested. No measured case had a halogen, a precursor or a large ligand, or was on Mo or a silicide.", "In all 26 whole reactions that were checked against tabulated enthalpies (of metal halides, carbonyls and RuO₄), all four methods put the way from the gaseous precursor to the film too far uphill, by a mean 1.6 to 1.9 eV a molecule (47% to 57% of the mean size). Their spread doesn't show this error, and how it's shared among the steps is unknown.", "A random 162 steps were searched again on PET-MAD alone, about three times as hard and from another seed. In rev-vdW-DF2 its top was over 0.1 eV lower (about 14% of a typical barrier) in 24, and that much higher in 11. Only 10 of the lower ones were converged saddles that lead to the products, and those were at most 0.5 eV lower.", "As a test of the program alone, VASP made r²SCAN+rVV10 single points on the same structures for 1099 steps of smaller fragments without spin. Its barriers differed from our DFT code's by a mean 0.004 eV (0.6% of their mean size), and by at most 0.03."], "outcome": "On the lowest proposed path DFT couldn't converge this step's saddle, so the barrier is only an estimate, which may be too high or too low. The top is no stationary point: DFT relaxed it with its reacting coordinates held where PET-MAD's path was highest, and with springs on any other bond within the adsorbate that was about to part. Its distances from the slab were held too, as a first relaxation slid away from that point or was otherwise unsound. ", "reaction_energy_eV": {"rev-vdW-DF2": 0.79, "r²SCAN+rVV10": 1.04, "optB88-vdW": 0.84, "RPBE": 0.82, "range": "0.25 eV, 29% of their mean size (0.25 eV without RPBE)", "signs": "agree"}, "in_rev-vdW-DF2": {"apart": {"ZrBr4*": "Zr to 2 Si and 3 Zr; Br to 1 Zr (×3)", "SiI3*": "Si to 1 Si; I to 1 Zr (×2)", "ZrBr3*": "Zr to 3 Si and 3 Zr; Br to 1 Zr (×3)", "SiBrI3*": "I to 1 Zr (×3)"}, "at_the_top": {"bonds_to_the_slab_Å": {"Zr1–Si(s)": [2.56], "Br3–Zr(s)": [3.15], "Br4–Si(s)": [2.46], "Br4–Zr(s)": [2.9], "I6–Si(s)": [2.62], "I6–Zr(s)": [3.03], "Si7–Si(s)": [2.34]}, "own_bonds_Å": {"Zr1–Br2": 2.56, "Zr1–Br3": 2.56, "Zr1–Br4": 3.08, "Zr1–Br5": 2.55, "I6–Si7": 3.0, "Si7–I8": 2.51, "Si7–I9": 2.51}, "bader_charge_e": -0.97, "bader_charges_e": {"Zr1": 1.79, "Br2": -0.55, "Br3": -0.59, "Br4": -0.61, "Br5": -0.59, "I6": -0.38, "Si7": 0.69, "I8": -0.36, "I9": -0.37}, "work_function_eV": {"clean": 4.93, "with_it": 4.69}, "d_band_centre_of_the_bonded_atoms_when_clean_eV": 1.31, "largest_move_of_a_slab_atom_Å": 0.37, "wavenumbers_cm-1": "78i 14 24 30 32 37 44 46 51 52 54 61 65 74 81 83 88 98 99 123 139 153 213 223 270 338 346", "structure_Å": "Zr1 0.00 0.00 1.85; Br2 -2.24 0.93 2.66; Br3 1.32 2.17 2.18; Br4 2.85 -1.05 1.38; Br5 -0.18 -2.29 2.94; I6 -5.06 6.03 1.52; Si7 -3.60 3.42 1.75; I8 -5.46 2.59 3.22; I9 -1.77 4.64 2.94; Si(s) -0.55 0.30 -0.63; Zr(s) 1.29 2.39 -0.96; Zr(s) 4.04 -0.06 -1.08; Si(s) 2.14 -2.18 -0.69; Zr(s) -4.23 7.31 -1.09; Si(s) -6.14 5.20 -0.73; Si(s) -3.36 2.82 -0.51"}}, "notes": ["SiBrI3* is taken as it lands from the gas, with no full bond from its Si to the slab. A form with one may be much lower, and may be the one in which it lands on another face.", "Whatever has over nine atoms other than H, or touched its own image, is in a wider cell than the rest. Each energy is taken against its own cell's clean slab.", "Another path has a saddle in rev-vdW-DF2, at +0.98 eV from this top.", "In rev-vdW-DF2, r²SCAN+rVV10, optB88-vdW, RPBE the top lies below the reactants or the products, so the barrier is only the rise to the higher of those."], "run_times": ["a search for a fragment's poses with the learned potential PET-MAD (95 atoms): 637 s on 16 vCPUs (AMD EPYC).", "a search for a step's saddles with the learned potential PET-MAD (99 atoms): 2,778 s on 16 vCPUs (AMD EPYC).", "rev-vdW-DF2 search for a saddle and its ends in our DFT code, with the learned potential PET-MAD choosing the steps, 3 runs (99 atoms): 499 to 2,318 s each on 16 vCPUs (AMD EPYC, Intel Xeon).", "rev-vdW-DF2 relaxation of a slab in our DFT code (90 atoms): 52 s on 16 vCPUs (AMD EPYC).", "rev-vdW-DF2 single point on a slab in our DFT code, with a search for lower electronic states, 3 runs (90 to 99 atoms): 38 to 310 s each on 16 vCPUs (AMD EPYC, Intel Xeon).", "r²SCAN+rVV10 single point on a slab in our DFT code, with a search for lower electronic states, 2 runs (90 to 99 atoms): 129 to 240 s each on 16 vCPUs (AMD EPYC, Intel Xeon).", "optB88-vdW single point on a slab in our DFT code, with a search for lower electronic states, 2 runs (90 to 99 atoms): 42 to 79 s each on 16 vCPUs (Intel Xeon).", "RPBE single point on a slab in our DFT code, with a search for lower electronic states, 2 runs (90 to 99 atoms): 39 to 114 s each on 16 vCPUs (AMD EPYC, Intel Xeon).", "searches for saddles and their ends with a learned potential, and not DFT (99 atoms): 28 s on one shared H100.", "rev-vdW-DF2 relaxation of a held top in our DFT code, with the learned potential PET-MAD choosing the steps (99 atoms): 44 s on 16 vCPUs (AMD EPYC).", "rev-vdW-DF2 force constants of an adsorbate by finite differences in our DFT code, 2 runs (99 atoms): 446 to 704 s each on 16 vCPUs (AMD EPYC, Intel Xeon)."]}